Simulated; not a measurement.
{"formula": "KO2", "space_group": "I4/mmm", "property": "relaxed structure and ground state", "method": {"name": "optB86b-vdW", "program": "VASP 6.6.1", "in_general": "The crystal is relaxed with density functional theory in VASP, a plane-wave PAW code, using optB86b-vdW, a nonlocal van der Waals functional, with spin. DFT starts from a learned potential's guess (PET-MAD or PET-OMat) where that lies near the starting structure, and from the starting structure too where the guess goes far. A few collinear magnetic orders are tried wherever a moment survives, and the relaxation keeps the starting symmetry unless such an order lowers it. All this is at 0 K, for perfectly ordered crystals, without zero-point energy, spin–orbit coupling or a Hubbard U. VASP gives the energies, forces and stresses, and our own optimiser moves the atoms and the cell, with the stress corrected for the finite cutoff.", "caveats": ["The ground state's runs didn't search the filling of the open d or f shell, so a state of lower energy, perhaps with a gap, may have been missed."]}, "structure": {"cell": {"a": 3.858, "c": 6.655}, "sites": [["K", "2a", 0, 0, 0], ["O", "4e", 0, 0, 0.3986]], "relaxed_in": "optB86b-vdW", "starting_structure": "a measured one from the Crystallography Open Database", "before_relaxation": {"space_group": "I4/mmm", "cell": {"a": 4.033, "c": 6.699}, "sites": [["K", "2a", 0, 0, 0], ["O", "4e", 0, 0, 0.4045]]}}, "values": {"volume_Å3_per_atom": 16.51, "density_g_per_cm3": 2.38, "formation_energy_eV_per_atom": -1.027, "band_gap_eV": 0.0, "magnetic_order": "ferromagnetic", "net_spin_moment_μB_per_formula_unit": 1.0, "largest_atomic_spin_moment_μB": 0.33}, "measured": ["Measured at an unlisted temperature: a = 4.033 Å and c = 6.699 Å (Abrahams and Kalnajs, Acta Crystallographica 8, 503, 1955; COD 2310803). The relaxed volume is 9.1% smaller. In the measured cell, the relaxed fractional coordinates put every atom within 0.04 Å of its measured place."], "notes_on_the_results": {"notes": ["Relaxed KO₂: space group I4/mmm, 3 atoms in the primitive cell, 16.51 Å³ per atom, 2.38 g/cm³", "Neighbours: K has 10 O (2 at 2.65 and 8 at 2.81 Å). O has 1 O at 1.35 Å and 5 K (1 at 2.65 and 4 at 2.81 Å). The shortest K–K distance is 3.86 Å.", "Formation energy: −1.027 eV per atom, from bcc K (space group Im-3m) and O₂ molecules.", "Magnetism: ferromagnetic, with a net moment of 1.00 μB per formula unit (μ₀M = 0.235 T). The moments within atomic spheres, whose radii are about 0.4 of each atom's shortest bond and so grow with it, are O 0.33 μB.", "This is the lowest state found from six collinear starts. On the structure relaxed from parallel spins, rougher runs with fewer k-points give the states these energies in meV per O, by the share of O–O pairs that are opposed: parallel, 0; 1/4 at 3.37 Å and half at 3.86 Å, +13.1; half at 3.37 Å and half at 3.86 Å, +21; half at 3.37 Å and all at 3.86 Å, +40. With each relaxed and with the full k-points, the best other state of short period lies 15.2 meV per O higher. An order that turns over less often, as with two layers up and two down, or unevenly, as with one spin in four, lies closer to parallel spins, at +12.6 meV per O with the full k-points, but isn't counted as the best other state. The list leaves out further states, from +48 up.", "Band gap (optB86b-vdW): none, so it is a metal. The density of states at the Fermi level, averaged over about 0.1 eV, is 0.75 per eV per atom. Its spin polarisation is 100%, in favour of the minority spin. It is a half-metal: the majority spin has a gap of 5.03 eV, with the Fermi level 0.68 eV above the gap's lower edge. But its O₂ or O₃ groups have unpaired electrons, which optB86b-vdW spreads into a band. The superoxides of K, Rb and Cs are really insulators (Kováčik et al., 2012, arXiv:1206.1423), and this crystal may well be one too."]}, "run_times": {"this_calculation": ["VASP, optB86b-vdW single point, 10 runs: from 10 s (3 atoms, 245 k-points, light settings) to 5.6 min (12 atoms, 576 k-points, spin-polarised) on 16 vCPUs, summing to 15 min.", "The learned potential PET-OMat, finite-difference Hessian to precondition DFT's relaxation, 4 runs: from 7 s (3 atoms) to 8 s (6 atoms) on 4 vCPUs (Intel Xeon), summing to 29 s.", "VASP, optB86b-vdW relaxation, 4 runs (spin-polarised): from 88 s (3 atoms, 432 k-points, 4 steps) to 6.8 min (6 atoms, 240 k-points, 6 steps) on 16 vCPUs (AMD EPYC), summing to 13 min.", "VASP, optB86b-vdW single point with band energies (3 atoms, 2,304 k-points, bands at 224 k-points, spin-polarised): 81 s on 16 vCPUs (Intel Xeon).", "Together these used 8.0 vCPU-hours."]}}